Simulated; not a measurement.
{"formula": "C13H9NO6", "space_group": "P-1", "property": "Bader charges", "method": {"name": "r²SCAN+rVV10, with Bader's analysis of the density", "program": "our DFT code", "known_error": "In our tests on over 100 crystals, our DFT code's and VASP's mean charges of an element differed by 0.01 e in the median, and by about 0.3 e at most, in perchlorates, where our DFT code's match a calculation with all the electrons."}, "notes": ["Sites are numbered by element in the order of the structure's list, and are given only where an element's atoms differ by 0.05 e or more.", "A Bader charge is not an oxidation state: in a salt it's usually smaller, and in an alloy it also counts how the atoms share the space.", "Our own script averages the atoms' charges, and gives any maximum of the density on a bond between two like atoms of a non-metal or metalloid to those atoms.", "The remaining notes are on the crystal's structure and ground state.", "In a crystal of molecules, the gap in r²SCAN+rVV10 was typically 35 to 45% narrower than by G₀W₀ in our tests."], "structure": {"cell": {"a": 7.262, "b": 8.096, "c": 9.654, "alpha": 87.34, "beta": 76.57, "gamma": 90.73}, "sites": [["C", "2i", 0.0372, 0.4156, 0.3463], ["C", "2i", 0.0678, 0.0755, 0.1644], ["C", "2i", 0.0792, 0.1858, 0.0381], ["C", "2i", 0.076, 0.6374, 0.1083], ["C", "2i", 0.0822, 0.7491, 0.989], ["C", "2i", 0.1013, 0.4018, 0.8], ["C", "2i", 0.122, 0.5134, 0.6829], ["C", "2i", 0.1905, 0.9159, 0.3406], ["C", "2i", 0.2205, 0.0227, 0.215], ["C", "2i", 0.2136, 0.4551, 0.2556], ["C", "2i", 0.2366, 0.5625, 0.1371], ["C", "2i", 0.2614, 0.2241, 0.9396], ["C", "2i", 0.3561, 0.8661, 0.3991], ["H", "2i", 0.027, 0.3269, 0.4357], ["H", "2i", 0.0883, 0.0477, 0.6843], ["H", "2i", 0.2178, 0.7803, 0.9172], ["H", "2i", 0.262, 0.5419, 0.617], ["H", "2i", 0.3128, 0.8435, 0.5143], ["H", "2i", 0.3623, 0.0593, 0.1588], ["H", "2i", 0.3749, 0.5916, 0.0691], ["H", "2i", 0.4126, 0.7516, 0.3517], ["H", "2i", 0.4706, 0.9588, 0.3714], ["O", "2i", 0.0273, 0.8613, 0.4015], ["O", "2i", 0.1071, 0.9704, 0.7678], ["O", "2i", 0.2593, 0.3321, 0.8235], ["O", "2i", 0.3695, 0.3191, 0.4079], ["O", "2i", 0.4148, 0.1735, 0.9454], ["O", "2i", 0.4783, 0.6289, 0.8113], ["N", "2i", 0.3797, 0.3765, 0.2864]], "relaxed_in": "r²SCAN+rVV10", "starting_structure": "a measured one from the Crystallography Open Database"}, "values": {"mean_charges_e": {"C": 0.29, "H": 0.17, "O": -0.96, "N": 0.36}, "charges_of_unlike_sites_e": {"C1": 0.0, "C2": 0.61, "C3": 0.01, "C4": 0.04, "C5": -0.02, "C6": 0.52, "C7": 0.05, "C8": 0.88, "C9": -0.01, "C10": 0.23, "C11": 0.02, "C12": 1.55, "C13": -0.04, "H1": 0.18, "H2": 0.65, "H3": 0.16, "H4": 0.11, "H5": 0.06, "H6": 0.14, "H7": 0.16, "H8": 0.06, "H9": 0.05, "O1": -1.2, "O2": -1.21, "O3": -1.15, "O4": -0.48, "O5": -1.2, "O6": -0.5}, "mean_basin_volumes_Å3": {"C": 9.1, "H": 5.5, "O": 16.2, "N": 7.2}}, "ground_state": {"method": "r²SCAN+rVV10", "program": "our DFT code", "energy_above_hull_meV_per_atom": 345, "magnetic_order": "none"}, "notes_on_the_results": {"notes": ["The remaining notes are on the crystal's structure and ground state.", "Its volume ends 8% smaller than in the measured structure from which it began. The calculation leaves out thermal and zero-point expansion."]}, "run_times": {"this_property": ["Our DFT code, r²SCAN+rVV10 single point with Bader charges (58 atoms, 72 k-points): 21 s on 16 vCPUs (AMD EPYC)."]}}